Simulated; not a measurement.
{"formula": "CsPbAsO4", "space_group": "P2_1/m", "property": "point defect", "of": {"defect": "Tl on Pb's site"}, "method": {"name": "HSE06 supercell at one k-point, with the atoms held where r²SCAN left them after a search in PBEsol, and corrected for its size", "program": "VASP 6.6.1, with our DFT code for the band gap and the permittivities, and pydefect 0.10.1 for the correction"}, "notes": ["Charges from +1 to −1 were calculated, in a supercell of 56 atoms whose images lie 10.3 Å apart. There, at one mean-value k-point, away from Γ, VASP relaxed ten defect structures with PBEsol, and then, with r²SCAN, the best at each charge that the defect held. A relaxation stops, often at its first step in the second functional, once it is predicted to gain under 4 meV more in the first or 8 meV in the second, and that gain is counted. One that runs out of steps may have up to 50 meV left. The size correction (after Kumagai and Oba) uses a static permittivity of 6.4 to 10.9 by axis.", "Only the nearest neighbours are listed, so longer bonds may be left out.", "In such a compound of Pb, HSE06's gap may be too wide as well as too narrow, and the levels' depths err with it.", "The remaining notes are on the crystal's structure and ground state.", "The gap in r²SCAN is typically 20 to 30% too narrow, by our tests.", "With spin–orbit coupling a gap in r²SCAN is usually too narrow, so it needn't be nearer the real one than the gap without."], "caution": "Some of these results are doubtful; see the notes after them.", "values": {"host_band_gap_eV": 4.73, "stable_charges": [1, -1], "transition_levels": [{"charges": "+1/-1", "above_valence_band_eV": 1.72, "below_conduction_band_eV": 3.01}]}, "structure": {"cell": {"a": 6.554, "b": 6.004, "c": 8.106, "beta": 111.72}, "sites": [["Cs", "2e", 0.1963, 0.25, 0.4604], ["Pb", "2e", 0.2837, 0.25, 0.9967], ["As", "2e", 0.7668, 0.25, 0.8188], ["O", "2e", 0.9143, 0.25, 0.6882], ["O", "2e", 0.9483, 0.25, 0.0346], ["O", "4f", 0.3977, 0.5214, 0.2165]], "relaxed_in": "r²SCAN", "starting_structure": "a calculated one from the Alexandria database"}, "ground_state": {"method": "r²SCAN", "program": "our DFT code", "energy_above_hull_meV_per_atom": 18, "magnetic_order": "none"}, "notes_on_the_results": {"notes": ["VASP then ran HSE06 on three of the defect's structures and on the perfect cell, with the atoms held. Those are the states that were stable in r²SCAN or might become so, and the hybrid hasn't tested any other charge. The valence-band top is the perfect cell's highest level, moved by r²SCAN's step from its k-point to the true top, and the gap of 4.7 eV is HSE06's by our DFT code. These values leave out spin–orbit coupling, which narrows the ground state's gap by 0.23 eV.", "As the Fermi level rises through the gap, the defect's charge goes from +1 to −1. (+1/−1) lies 1.72 eV above the valence-band top and 3.01 eV below the conduction-band bottom. It takes more than one electron at once (negative U), and there the charge 0 lies 0.30 eV higher.", "Counting from the valence-band top, the study from r²SCAN's energies, in the same gap, has (+1/−1) at 1.70 eV.", "At a charge of −1, it has 4 O at 2.54 to 2.95 Å, where Pb had 4 O at 2.32 to 2.76 Å. At a charge of +1, it has 6 O at 2.23 to 2.44 Å, where Pb had 4 O at 2.32 to 2.76 Å, and 3 O atoms have moved 1.0 Å towards the defect's site.", "At a charge of +1 at least one starting structure didn't settle, or rearranged the whole cell, and is left out. Spin–orbit coupling is left out, and could move a level in the 6p shell of Tl by half an eV or more, though hardly one in its 6s shell.", "The remaining notes are on the crystal's structure and ground state.", "The crystal lies 18 meV per atom above another structure of this formula, one built by analogy with a form of CsPbPO₄, in space group Pnma."], "on_the_method": {"known_error": "Only two deep acceptors' levels were checked, which were 0.06 and 0.13 eV deeper than measured."}}, "run_times": {"this_property": ["Our DFT code, r²SCAN single point (14 atoms, 36 k-points): 9 s on 4 vCPUs (Intel Xeon).", "Our DFT code, HSE06 single point with band energies (14 atoms, 3×3×3 k-mesh, bands at 4 k-points): 77 s on 16 vCPUs (Intel Xeon).", "Our DFT code, r²SCAN single point with band energies (14 atoms, 80 k-points, bands at 4 k-points): 16 s on 4 vCPUs (Intel Xeon).", "Our DFT code, r²SCAN DFPT Γ-point phonons, permittivity and Born charges with their ground state (14 atoms, 36 k-points, further k-points of its own for the field's response): 56 s on 16 vCPUs (Intel Xeon).", "pydefect, finite-size charge corrections, 11 runs: 1 to 3 s each on 4 vCPUs, summing to 23 s.", "Its runs, timed or not, include those on the perfect crystal, and the semilocal search for the defect's structures."]}}